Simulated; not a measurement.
{"formula": "Ti6AlAs2", "space_group": "P-62m", "property": "electric field gradients and quadrupole couplings", "method": {"name": "r²SCAN", "program": "dft", "known_error": "In our tests on 74 crystals, 83 quadrupole couplings of various elements lay typically 10% from the measured ones, and within 25% four times in five, though small ones can be far off."}, "notes": ["The gradients are for atoms at rest. Vzz is the tensor's principal value of largest size. A coupling is the size of eQVzz/h, for the isotope's tabulated quadrupole moment Q (Stone, IAEA, INDC(NDS)-0833, 2021). A site's number counts its element's sites in the structure's order."], "caution": "Some of these results are doubtful; see the notes after them.", "structure": {"cell": {"a": 6.84, "c": 3.627}, "sites": [["Ti", "3f", 0.4101, 0, 0], ["Ti", "3g", 0.7452, 0, 0.5], ["Al", "1a", 0, 0, 0], ["As", "2d", "1/3", "2/3", 0.5]], "relaxed_in": "r²SCAN", "starting_structure": "a guess, made by putting other elements into a known structure and scaling its cell"}, "values": {"sites": {"Ti1": {"Vzz_1e21_V_per_m2": -5.2, "asymmetry": 0.26, "isotope": "49Ti", "quadrupole_coupling_size_MHz": 31.1, "highest_NQR_line_MHz": 6.62}, "Ti2": {"Vzz_1e21_V_per_m2": -1.69, "asymmetry": 0.08, "isotope": "49Ti", "quadrupole_coupling_size_MHz": 10.1, "highest_NQR_line_MHz": 2.17}, "Al": {"Vzz_1e21_V_per_m2": -1.2, "asymmetry": 0.0, "isotope": "27Al", "quadrupole_coupling_size_MHz": 4.27, "highest_NQR_line_MHz": 1.28}, "As": {"Vzz_1e21_V_per_m2": 3.65, "asymmetry": 0.0, "Vzz_axis": "along c", "isotope": "75As", "quadrupole_coupling_size_MHz": 27.5, "highest_NQR_line_MHz": 13.7}}}, "ground_state": {"method": "r²SCAN", "program": "dft", "energy_above_hull_meV_per_atom": 38, "magnetic_order": "none"}, "notes_on_the_results": {"notes": ["By Löwdin's projections, As's p orbital along the axis of Vzz holds 1.32 electrons, and the two across it 1.36 each on average. These counts move charge from anions to cations, so they compare only between sites with like neighbours, and to about 0.03 electron. In our tests an imbalance of under 0.2 electron followed the gradient poorly.", "At Ti1, Ti2 and Al, a coarser mesh of k-points may change the gradient by up to a quarter, or by 0.04 × 10²¹ V/m² where it is small."]}, "run_times": {"this_property": ["r²SCAN single point with electric field gradients (9 atoms, 3,312 k-points): 21 s on 16 vCPUs (AMD EPYC).", "r²SCAN single point with electric field gradients (9 atoms, 1,800 k-points): 27 s on 4 vCPUs (AMD EPYC).", "r²SCAN single point (9 atoms, 896 k-points): 28 s on 4 vCPUs (AMD EPYC).", "Together these used 9.3 vCPU-minutes."]}}